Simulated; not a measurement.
{"material": "a (110) superlattice of rock-salt MgO and CaO, with 3 and 1 planes of cations in turn, stress-free", "wanted": "its permittivity, soft modes and gap, as a capacitor's dielectric", "series": ["a (110) superlattice of rock-salt MgO and another oxide, with 3 and 1 planes of cations in turn, stress-free: that oxide changes", "a (hkl) superlattice of rock-salt MgO and CaO, with 3 and 1 planes of cations in turn, stress-free: the layers' plane changes", "a (110) superlattice of rock-salt MgO and CaO, stress-free: the number of planes of each changes"], "method": "Plane-wave PAW DFT in VASP 6.6.1 (a patched build, r10), at 0 K and without spin, in a neutral periodic cell, Mg₆Ca₂O₈. It has a cutoff of 600 eV, mostly the GW potentials, a correction for Pulay stress, and 24 k-points, moved a quarter of a step off Γ. The learned potential PET-MAD searched for distortions from 34 shaken starts, and PBEsol relaxed its lowest minimum. Each functional relaxed the atoms and the lattice itself, and went on downhill wherever a vibration at Γ was unstable, alone or with a strain, whose stiffness was taken from the learned potential. So only distortions with this cell's period were tried. Force constants are by central differences: along all 45 directions in PBEsol, and along the soft and polar ones (6 in r²SCAN+rVV10 and 6 in the LDA) in the others, with PBEsol's between the rest. Optical permittivities and Born charges are by perturbation theory, which VASP doesn't have for meta-GGAs. So each permittivity that is labelled r²SCAN+rVV10 has that functional's structure and forces, but PBEsol's optical part and Born charges on that structure. For fields of 1 MV/cm, the atoms are relaxed at fixed strain under the field's forces on their zero-field Born charges, with the symmetry that the field leaves. Gaps are on a finer mesh through Γ. A hybrid's is for the r²SCAN+rVV10 structure, as PBEsol's gap there plus the hybrid's change from it on a coarse mesh. The dielectric-dependent hybrid is PBE0 with its share of exact exchange set to 1 over PBEsol's mean optical permittivity there.", "definitions": "Permittivities are relative and at fixed strain, for one domain with classical ions at 0 K, and have no part from moving walls, hopping defects or carriers. a, b and c are the conventional axes of the ideal rock-salt structure, as this cell deforms them. Where it shears them, values along a, b and c are along the three perpendicular directions that lie nearest to them. A mean is a third of the trace. A numerical range is for every force constant being 0.1 eV/Å² stiffer or softer, and a permittivity is given as over a value where a direction that carries a dipole is too flat to resolve. The permittivity between two fields is the change in electric displacement over the change in field, each applied to the relaxed cell. An axis's soft mode is the lowest transverse vibration that gives at least a tenth of the ions' permittivity along it, or else the one that gives most. Where several give about a tenth, a slight change in the forces can change which that is. A negative frequency is an imaginary one. A polar distortion is one that allows a polarisation which the ions on their ideal sites wouldn't, and may be only a dopant's off-centring. Shifts are from the nearest ideal sites, less the anions' mean shift. Their polarisation has no part from the electrons, and includes that of the atoms that move around a dopant or vacancy, which isn't ferroelectricity. Space groups hold within 0.012 Å, and coordinations are Hoppe's effective ones. A cell's framework is the bonds of the cations on Mg's sites, up to 1.3 times each one's mean length. The cell counts as its phase while it keeps most of the ideal framework's bonds, gains few others, and keeps roughly its shape, so it may be tilted, distorted, or rebuilt around a dopant.", "known_errors": ["Against measurements, where the first method is judged by marks that were set beforehand. In these checks alone, a cell with any polar distortion counts as having a 1/ε of 0, since none of the measured crystals is ferroelectric.", "1/ε of rock-salt oxides at room temperature, in r²SCAN+rVV10, PBEsol and the LDA: 4 values are off by a mean 20%, 32% and 29%, or with signs −18%, −32% and −27% (mark 20%). That passes.", "1/ε between undoped oxides or their axes, in r²SCAN+rVV10, PBEsol and the LDA: 20 changes are off by 23%, 24% and 26% of their mean size (mark 50%); the sign is right in 20, 20 and 20 of 20 (mark 80%). That passes. Scored again afterwards, with each polar cell's own permittivity: 20 changes are off by 24%, 26% and 26% of their mean size; the sign is right in 20, 19 and 20 of 20.", "The permittivity in a field has no check against measurements for such oxides.", "Undoped oxides' soft modes at room temperature, in r²SCAN+rVV10, PBEsol and the LDA: 11 values are off by a mean 17%, 27% and 15%, or with signs −14%, −27% and −9% (mark 15%). That misses.", "Undoped oxides' lattice constants at room temperature, in r²SCAN+rVV10, PBEsol and the LDA: 12 values are off by a mean 0.2%, 0.3% and 1.2%, or with signs −0.2%, −0.3% and −1.2% (mark 0.5%). That passes.", "Undoped oxides' optical permittivity, which for the first method is PBEsol's on its structure, in r²SCAN+rVV10, PBEsol and the LDA: 7 values are off by a mean 15%, 16% and 15%, or with signs 15%, 16% and 15% (mark 10%). That misses.", "Undoped oxides' gaps, mostly optical ones, in HSE06, the dielectric-dependent hybrid, r²SCAN+rVV10, PBEsol and the LDA: 18 values are off by a mean 8%, 6%, 29%, 42% and 40%, or with signs −2.6%, 3.0%, −29%, −42% and −40% (mark 10%); 11 changes are off by 38%, 20%, 38%, 48% and 43% of their mean size (mark 50%); the sign is right in 10, 11, 10, 9 and 10 of 11 (mark 80%). That passes.", "No superlattice has a check against measurements.", "Measured films of about Mg₁₃Be₃O₁₆ have a permittivity of 18 (Lee and others), nearly twice MgO's, which this method misses: r²SCAN+rVV10 gives about 9.6, against MgO's 9.5.", "A finer k-mesh moved a soft mode's force constant by up to 0.1 eV/Å² in rutile, anatase and SrTiO₃, which is about 3% of a permittivity of 100, and 30% of one of 1,000. Equivalent axes can differ by as much. Four cases were repeated whole on finer meshes, which moved their gaps by under 1%.", "In the first 63 repeats in Quantum ESPRESSO, with other potentials, PBEsol's 1/ε differed by a median 3%. Soft crystals differed more: KTaO₃'s permittivity was about 330 here and 2,500 there, and BaO's 109 and 75.", "The learned potential slightly favours polar forms. Of the first 135 cells that were searched again from another seed, two ended lower, by 1 and 4 meV per formula unit. "], "static_permittivity_normal_to_the_layers": {"r²SCAN+rVV10": 12.7, "PBEsol": 13.3, "LDA": 12.4}, "static_permittivity_along_a_b_c": {"r²SCAN+rVV10": [14.9, 14.9, 18.0], "PBEsol": [15.1, 15.1, 18.6], "LDA": [14.0, 14.0, 17.1]}, "mean_static_permittivity": {"r²SCAN+rVV10": 15.9, "PBEsol": 16.3, "LDA": 15.0}, "principal_static_permittivities": {"r²SCAN+rVV10": [12.7, 17.1, 18.0], "PBEsol": [13.3, 16.9, 18.6], "LDA": [12.4, 15.5, 17.1]}, "optical_permittivity_along_a_b_c": {"PBEsol on the r²SCAN+rVV10 structure": [3.44, 3.44, 3.5], "PBEsol": [3.45, 3.45, 3.5], "LDA": [3.4, 3.4, 3.45]}, "normal to the layers": {"static_permittivity's_numerical_range": {"r²SCAN+rVV10": [12.5, 12.8], "PBEsol": [13.1, 13.5], "LDA": [12.2, 12.5]}, "permittivity_between_fields_of_±1_MV_per_cm": {"r²SCAN+rVV10": 12.7, "PBEsol": 13.3, "LDA": 12.3}, "polarisation_gained_in_each_field_uC_per_cm2": {"r²SCAN+rVV10": [1.03, 1.03], "PBEsol": [1.09, 1.09], "LDA": [1.0, 1.0]}, "energy_stored_in_each_field_J_per_cm3": {"r²SCAN+rVV10": [0.53, 0.53], "PBEsol": [0.54, 0.54], "LDA": [0.5, 0.5]}}, "soft_mode_along_a_b_c_per_cm": {"r²SCAN+rVV10": [158, 158, 239], "PBEsol": [162, 162, 234], "LDA": [171, 171, 247]}, "its_share_of_the_ions'_permittivity": {"r²SCAN+rVV10": [0.39, 0.39, 0.85], "PBEsol": [0.34, 0.34, 0.82], "LDA": [0.33, 0.33, 0.49]}, "the_cell's_lowest_and_highest_optical_vibration_per_cm": {"PBEsol": [162, 584]}, "gap_eV": {"r²SCAN+rVV10": 4.94, "PBEsol": 4.01, "LDA": 4.32, "HSE06": 5.85, "dielectric-dependent hybrid": 6.98}, "dielectric-dependent_hybrid's_share_of_exact_exchange": 0.289, "space_group": {"r²SCAN+rVV10": "Pmmm", "PBEsol": "Pmmm", "LDA": "Pmmm"}, "a_b_c_A": {"r²SCAN+rVV10": [4.343, 4.343, 4.407], "PBEsol": [4.356, 4.356, 4.418], "LDA": [4.306, 4.306, 4.367]}, "angles_deg": {"r²SCAN+rVV10": [90.0, 90.0, 89.4], "PBEsol": [90.0, 90.0, 89.5], "LDA": [90.0, 90.0, 89.5]}, "volume_per_formula_unit_A3": {"r²SCAN+rVV10": 20.78, "PBEsol": 20.96, "LDA": 20.24}, "mean_polar_shift_of_Mg_along_a_b_c_A": {"r²SCAN+rVV10": [0.0, 0.0, 0.0], "PBEsol": [0.0, 0.0, 0.0], "LDA": [0.0, 0.0, 0.0]}, "what_explains_them_in_r²SCAN+rVV10": {"by_element": {"Mg": {"mean_bond_A": 2.153, "shortest_bond_A": 2.071, "coordination": 5.9, "largest_shift_A": 0.07, "mean_PBEsol_born_charge_along_a_b_c_e": [2.02, 2.02, 2.03]}, "Ca": {"mean_bond_A": 2.249, "shortest_bond_A": 2.204, "coordination": 6.0, "largest_shift_A": 0.0, "mean_PBEsol_born_charge_along_a_b_c_e": [2.28, 2.28, 2.41]}, "O": {"largest_shift_A": 0.15, "mean_PBEsol_born_charge_along_a_b_c_e": [-2.09, -2.09, -2.13]}}, "framework's_bonds": {"ideal": 48, "lost": 0, "new": 0}, "valence_edge": {"over_the_mean_potential_at_the_oxygen_cores_eV": 121.37, "elements'_shares": {"O": 0.97}}, "conduction_edge": {"over_the_mean_potential_at_the_oxygen_cores_eV": 126.31, "elements'_shares": {"Mg": 0.42, "O": 0.41, "Ca": 0.17}}}, "changes": {"from": "rock-salt MgO, stress-free", "1000 over the mean static permittivity": {"r²SCAN+rVV10": -42.9, "PBEsol": -37.7, "LDA": -39.6, "methods_agree_on_the_sign": "yes"}, "the gap, in eV": {"r²SCAN+rVV10": -0.81, "PBEsol": -0.64, "LDA": -0.72, "HSE06": -0.81, "dielectric-dependent hybrid": -1.13, "methods_agree_on_the_sign": "yes"}}, "r²SCAN+rVV10_structure": {"cell_A": [[0.0, 0.0, 4.407], [4.366, 4.366, 0.0], [-4.32, 4.32, 0.0]], "fractional_positions": {"Mg": "0.0000 0.0118 0.5000; 0.5000 0.2500 0.7500; 0.0000 0.0118 0.0000; 0.5000 0.2500 0.2500; 0.0000 0.4882 0.0000; 0.0000 0.4882 0.5000", "Ca": "0.5000 0.7500 0.7500; 0.5000 0.7500 0.2500", "O": "0.5000 0.0236 0.5000; 0.0000 0.2500 0.7500; 0.5000 0.4764 0.0000; 0.0000 0.2500 0.2500; 0.5000 0.0236 0.0000; 0.0000 0.7500 0.2500; 0.0000 0.7500 0.7500; 0.5000 0.4764 0.5000"}}, "run_times": ["a search with the learned potential PET-MAD, 3 runs (16 atoms): 26 to 34 s each on 16 vCPUs (AMD EPYC).", "PBEsol relaxation in VASP, 6 runs (16 atoms): 27 to 160 s each on 16 vCPUs (AMD EPYC, Intel Xeon).", "PBEsol forces on displaced atoms in VASP, 3 runs (16 atoms): 86 to 441 s each on 16 vCPUs (AMD EPYC).", "r²SCAN+rVV10 relaxation in VASP, 3 runs (16 atoms): 439 to 951 s each on 16 vCPUs (AMD EPYC).", "PBEsol permittivity and Born charges by perturbation theory in VASP, 4 runs (16 atoms): 111 to 528 s each on 16 vCPUs (AMD EPYC, Intel Xeon).", "r²SCAN+rVV10 forces on displaced atoms in VASP, 4 runs (16 atoms): 371 to 694 s each on 16 vCPUs (AMD EPYC).", "r²SCAN+rVV10 relaxation under constant forces in VASP (16 atoms): 286 s on 16 vCPUs (Intel Xeon).", "r²SCAN+rVV10 levels on a fine mesh in VASP (16 atoms): 199 s on 16 vCPUs (AMD EPYC).", "PBEsol relaxation under constant forces in VASP (16 atoms): 63 s on 16 vCPUs (AMD EPYC).", "PBEsol levels on a fine mesh in VASP, 4 runs (16 atoms): 38 to 185 s each on 16 vCPUs (AMD EPYC, Intel Xeon).", "LDA relaxation in VASP, 3 runs (16 atoms): 36 to 184 s each on 16 vCPUs (AMD EPYC, Intel Xeon).", "LDA forces on displaced atoms in VASP, 3 runs (16 atoms): 42 to 195 s each on 16 vCPUs (AMD EPYC).", "LDA permittivity and Born charges by perturbation theory in VASP (16 atoms): 184 s on 16 vCPUs (AMD EPYC).", "LDA relaxation under constant forces in VASP (16 atoms): 76 s on 16 vCPUs (AMD EPYC).", "LDA levels on a fine mesh in VASP (16 atoms): 96 s on 16 vCPUs (AMD EPYC).", "HSE06 single point in VASP, 3 runs (16 atoms): 140 to 238 s each on 32 vCPUs (AMD EPYC, Intel Xeon).", "dielectric-dependent hybrid single point in VASP (16 atoms): 120 s on 32 vCPUs (AMD EPYC)."]}